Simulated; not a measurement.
{"property": "capture of carriers at a defect's level", "host": "α-quartz SiO₂", "formula": "SiO2", "space_group": "P3_221", "defect": "Ag on a site of Si", "symbol": "Ag_Si", "level": "(-2/-3)", "method": "Every value is calculated by DFT, and not measured, in our plane-wave PAW DFT code. Each is under its method's name: the screened hybrid HSE06; DD-r²SCAN, which is r²SCAN with a share of 1/ε∞ = 0.417 of unscreened exact exchange; the middle-range hybrid HISS; or plain r²SCAN, whose gap is too narrow. The cell has 144 sites, on r²SCAN's lattice, with one mean-value k-point and smooth cutoffs centred on 510 eV (HSE06 and HISS) and 540 eV (DD-r²SCAN and r²SCAN). Each charge's start came from a search of many sites, shapes and spins in r²SCAN and HSE06. HSE06 relaxed those starts. To find two states that a downhill path joins, one charge's structure is then given the other charge and relaxed. Each method relaxed both states at those spins, and followed each along the line through the minima, with closed shells kept unpolarised. Lower electronic states were searched for at both minima's structures, and not at the other points. The points take a looser SCF tolerance than the default, which moved a test's energy by under 0.2 meV. Where the carrier leaves its orbital on the defect, the difference of the two curves is extended as a straight line. Levels have Kumagai and Oba's correction (Phys. Rev. B 89, 195205), and count from that method's own band edges. The ions beyond the cell are added, as a second vibration that a point charge displaces, to the relaxation energies, Huang–Rhys factors, light, barriers and cross-sections. Cross-sections follow Alkauskas, Yan and Van de Walle (Phys. Rev. B 90, 075202), on each method's anharmonic curves. All take HSE06's electron–phonon coupling with the bands within 26 meV of the edge, uncorrected for the cell's charge, and a point charge's Sommerfeld factor at HSE06's harmonic mean mass. That analysis is by our own code. There is no spin–orbit coupling, dispersion term, vibrational entropy or narrowing of the gap by vibrations.", "lab_check": {"result": "This kind missed most of the marks that were set before it was compared with measurements. Only its levels passed. The figures are HSE06's, mostly for Si, Ge and GaN, and no gate oxide or silicon nitride was checked.", "levels": "Passed in HSE06 and DD-r²SCAN, and missed in the other two. 55 of 57 were found, and missed by 0.13 eV on average (10% of the gap), and by up to 0.67. DD-r²SCAN's missed by 0.13, HISS's by 0.18 and r²SCAN's by 0.28. Differences within a host missed by 0.14 eV, which is 90% of their mean size, though those over 0.2 eV had the right sign in 93% of pairs. The only three in oxides (Ga₂O₃ and ZnO) were all about 0.4 eV too shallow (34 to 71% of their depth). HSE06's gaps of GaN and AlN are 8% too narrow, and the other hybrids' 5 to 16% too wide. Oxides' gaps may be further off.", "relaxation_energies": "Missed. 20 were too large by 0.17 eV on average (53% of the measured mean), as an offset and not a factor, and the other hybrids' were larger still. In GaN about 0.07 eV of that comes from how the measured ones are defined. Changes within a host were good to 28%, and those over 0.1 eV had the right sign in 96% of pairs. Ten phonon energies were 37% too low, largely as they leave out the ions beyond the cell.", "light": "Missed. All 16 energies were too low, by 0.45 eV on average (17%; DD-r²SCAN's missed by 12% and HISS's by 11%) and by up to 1.3 in ZnO, though changes over 0.2 eV within a host all had the right sign. Ten widths in GaN were within 11% on average, but their order was unreliable.", "cross_sections": "Missed badly. 30 of 44 got a value. The 16 that release under three times their relaxation energy were off by a median factor of 10, and by up to 10⁵. The other 14 were off by a median factor of about 6,000, and by up to 10¹⁰ or more, nearly all too low, as were all 7 at attractive centres.", "barriers": "Missed. The cross-sections' own had a value for only 11, which missed by 0.02 eV on average, or as much as their size. Of the 16 classical barriers on the curves, 8 were under 0.1 eV, and the rest were 0.12 to 2.3 eV. So a high barrier or a small cross-section here doesn't show that the real capture is slow."}, "known_error": "A random sample, of 69 levels of 25 defects, was repeated in HSE06 in a cell about twice as large, at one k-point. In gaps over 2 eV the levels moved by 0.3% of the gap on average, the relaxation energies by 1.5% of their mean and the barriers by 5% of theirs. In narrower gaps those were 1.3%, 7% and 27%, the last mostly in a few cases. Cross-sections typically moved under twofold, but at worst by over 10⁵ (in Ge). By the later, fuller set of those repeats, about one in nine distances between the minima, and one in seven Huang–Rhys factors, moved by 10% or more. Searching 26 crossings in all coordinates changed their barriers by about 20% of their mean, and lowered 5 by over 0.1 eV. In a small cell, VASP's HSE06 repeated 172 sums of the two relaxation energies to 0.3% of their mean in the wider gaps, and to 0.5% in the narrower. In one more it ended in another electronic state, and was 55% higher. A barrier that rests on an extended curve is rough. Searching 47 defects again, with three times the random moves, found a state that was over 0.1 eV lower at 5 of their 154 stable charges (3%), all in oxides.", "definitions": "Q is the mass-weighted distance along the straight line from the higher charge's minimum (x = 0) to the lower's (x = 1). A charge's relaxation energy is its energy at the other's structure above its own minimum. Its phonon energy is from the cell's curvature along Q about that minimum, and its Huang–Rhys factor counts the phonons in its relaxation. A barrier on the curves is the least classical energy at which the two states meet, with the carrier at its band's edge. Tunnelling or a crossing off the line can make a real activation energy far lower, and a repulsive centre's field adds to it. Marcus's is (released − λ)²/4λ, for the mean relaxation energy λ, where the two are within twofold. A capture is inverted if it releases more than the final charge's relaxation energy. Light's energies are vertical ones, between the level and that band's edge. They're given where they lie in the gap and both charges keep the carrier on the defect, and don't show that it glows. A width is at half height, for a Gaussian. It takes one vibration along the line for all those in the cell, and so is narrower than they would give wherever soft and stiff ones both take part. A cross-section is for direct capture by many phonons alone, into one final structure, and is the coefficient over √(3kT/m), with the density-of-states mass. It leaves out capture through excited or hydrogen-like states, other vibrations, Auger capture and light, so a real one can be far larger. The carrier is taken to be in its band, though many oxides trap holes by themselves. A host's atom between the sites, with an empty site beside it, has sometimes just swung aside by about 1 Å, with its bonds whole. A small v is a vacancy.", "notes_with_values_in_HSE06_unless_they_name_another_method": ["Some of these results are doubtful; see the notes after them."], "band_gap_eV": {"HSE06": 7.82, "DD-r²SCAN": 10.58, "HISS": 8.97, "r²SCAN": 6.61}, "level_above_valence_band_eV": {"HSE06": 5.94, "DD-r²SCAN": 7.75, "HISS": 6.73, "r²SCAN": 5.24}, "distance_between_the_minima_u½Å": {"HSE06": 11.21, "DD-r²SCAN": 11.39, "HISS": 11.32, "r²SCAN": 11.7}, "longest_move_of_an_atom_Å": {"HSE06": 0.92, "DD-r²SCAN": 0.95, "HISS": 0.93, "r²SCAN": 0.92}, "part_of_each_relaxation_energy_from_ions_beyond_the_cell_eV": 0.33, "states": [{"charge": -2, "net_spin_μB": 1, "structure_in_HSE06": "One Ag lies 0.43 Å from a 4-fold site of Si, with 4 O at 2.00 to 2.19 Å.", "relaxation_energy_eV": {"HSE06": 1.54, "DD-r²SCAN": 1.85, "HISS": 1.78, "r²SCAN": 1.45}, "phonon_energy_meV": {"HSE06": 15, "DD-r²SCAN": 16, "HISS": 15, "r²SCAN": 14}, "Huang_Rhys_factor": {"HSE06": 85.0, "DD-r²SCAN": 100.0, "HISS": 97.0, "r²SCAN": 81.0}}, {"charge": -3, "net_spin_μB": 0, "structure_in_HSE06": "One O lies between the sites, with 2 Si at 1.61 to 1.84 Å and 1 Ag at 2.38 Å. One Ag lies 0.55 Å from a 4-fold site of Si, with 4 O at 2.21 to 2.38 Å. A 2-fold site of O is empty, 1.44 Å from the O and 1.09 Å from the Ag. Those two atoms are 2.38 Å apart. Of the host's other atoms, these have drawn together: Si–Si from 3.06 to 2.51 Å.", "relaxation_energy_eV": {"HSE06": 1.4, "DD-r²SCAN": 1.49, "HISS": 1.47, "r²SCAN": 1.21}, "phonon_energy_meV": {"HSE06": 25, "DD-r²SCAN": 26, "HISS": 26, "r²SCAN": 23}, "Huang_Rhys_factor": {"HSE06": 45.0, "DD-r²SCAN": 47.0, "HISS": 47.0, "r²SCAN": 41.0}}], "electron_capture": {"reaction": "Ag_Si(-2) + e⁻ → Ag_Si(-3)", "centre": "repulsive", "energy_released_eV": {"HSE06": 1.88, "DD-r²SCAN": 2.83, "HISS": 2.24, "r²SCAN": 1.37}, "barrier_on_the_curves_eV": {"DD-r²SCAN": "not found, as the level stops moving", "r²SCAN": 0.02}, "Marcus's_barrier_eV": {"HSE06": 0.03, "DD-r²SCAN": 0.2, "HISS": 0.06, "r²SCAN": 0.0}, "emitted_light_eV": {"HSE06": 0.48, "DD-r²SCAN": 1.34, "HISS": 0.77, "r²SCAN": 0.16}, "its_width_at_0_K_eV": {"DD-r²SCAN": 0.49, "HISS": 0.49}, "absorbed_light_that_frees_the_carrier_eV": {"HSE06": 3.42, "DD-r²SCAN": 4.68, "HISS": 4.02, "r²SCAN": 2.82}, "doubts_on_the_cross_section": "A point charge overstates the repulsion of so heavy or weakly screened a carrier.", "direct_multiphonon_cross_section_at_300_K_cm²": {"HSE06": 6.6e-24, "HISS": "under 1e-24", "r²SCAN": 5e-23}, "in_HSE06": {"coupling_eV_per_u½Å": 0.0047, "coupling_taken_at": "Ag_Si(-3)", "Sommerfeld_factor_at_300_K": 1.3e-08, "coefficient_at_300_K_cm³_per_s": 1.1e-16, "cross_section_cm²": {"150 K": "under 1e-24", "450 K": 9.6e-23}, "its_activation_energy_near_300_K_eV": 0.18}}, "hole_capture": {"reaction": "Ag_Si(-3) + h⁺ → Ag_Si(-2)", "centre": "attractive", "energy_released_eV": {"HSE06": 5.94, "DD-r²SCAN": 7.75, "HISS": 6.73, "r²SCAN": 5.24}, "barrier_rests_on_an_extended_curve_in": "HSE06, HISS and r²SCAN", "barrier_on_the_curves_eV": {"HSE06": "over 2.5", "DD-r²SCAN": "over 2.5", "HISS": "over 2.5", "r²SCAN": "over 2.5"}, "Marcus's_barrier_eV": {"HSE06": "over 2.5", "DD-r²SCAN": "over 2.5", "HISS": "over 2.5", "r²SCAN": "over 2.5"}, "emitted_light_eV": {"HSE06": 4.4, "DD-r²SCAN": 5.9, "HISS": 4.95, "r²SCAN": 3.79}, "its_width_at_0_K_eV": {"HSE06": 0.51, "DD-r²SCAN": 0.51, "HISS": 0.51, "r²SCAN": 0.5}, "absorbed_light_that_frees_the_carrier_eV": {"HSE06": 7.34, "DD-r²SCAN": 9.24, "HISS": 8.2, "r²SCAN": 6.45}, "doubts_on_the_cross_section": "In HSE06 the capture releases over three times its relaxation energy, where one vibration gives far too little, and other routes usually take over. An attractive centre often captures much faster through its hydrogen-like states.", "direct_multiphonon_cross_section_at_300_K_cm²": {"HSE06": "under 1e-24", "DD-r²SCAN": "under 1e-24", "HISS": "under 1e-24", "r²SCAN": "under 1e-24"}, "in_HSE06": {"coupling_eV_per_u½Å": 0.011, "coupling_taken_at": "Ag_Si(-2)", "Sommerfeld_factor_at_300_K": 190.0}}, "agreement_between_methods": {"the_level_lies": {"in the gap's upper half": "HSE06, DD-r²SCAN, HISS and r²SCAN"}, "the_lower_barrier_on_the_curves_is": {"the electron's": "HSE06, HISS and r²SCAN"}, "the_electron's_capture_is": {"inverted": "HSE06, DD-r²SCAN, HISS and r²SCAN"}, "the_hole's_capture_is": {"inverted": "HSE06, DD-r²SCAN, HISS and r²SCAN"}, "range_of_λ_among_the_hybrids_as_percent_of_its_mean": 13}, "atoms_in_HSE06": {"orbital_that_takes_the_carrier": "By Löwdin's projections at x = 0.5 and one k-point, which can make like atoms differ, it has 57% on Ag1 (mostly d), 16% on O1 (mostly p) and 15% on O3 (mostly p), and 0% on the half of the atoms that is furthest from the defect.", "bonds_and_near_distances_that_change_most_Å_from_-2_to_-3": ["O4–Si2 3.033 → 1.836", "Si1–Si2 2.901 → 2.514", "O1–Ag1 1.996 → 2.282", "O4–Ag1 2.191 → 2.384", "O2–Ag1 2.037 → 2.212", "O5–Si2 1.609 → 1.742"], "columns": "atom | place at x = 0, in Å from the defect's middle | move to x = 1, in Å | moments at x = 0 and 1, in μB | Bader charges likewise", "nearest_atoms": ["Ag1 | 0.00 0.00 0.00 | -0.20 0.54 -0.50 | 0.57 0.00 | 1.10 0.68", "O1 | -1.49 -1.01 0.85 | 0.44 0.31 0.36 | 0.13 0.00 | -1.44 -1.57", "O2 | 1.97 0.53 0.07 | -0.06 0.14 0.08 | 0.08 0.00 | -1.48 -1.57", "O3 | -0.14 -1.05 -1.88 | -0.15 -0.06 -0.09 | 0.09 0.00 | -1.51 -1.57", "O4 | -0.84 1.89 -0.72 | -0.67 0.63 -0.03 | 0.05 0.00 | -1.54 -1.63", "Si1 | -1.62 2.15 -2.04 | -0.32 0.18 -0.24 | 0.00 0.00 | 3.31 3.31", "O5 | -2.67 3.38 -1.71 | -0.32 0.18 -0.44 | 0.00 0.00 | -1.68 -1.66", "Si2 | -2.60 4.34 -0.42 | 0.10 -0.29 -0.12 | 0.00 0.00 | 3.34 3.33"]}, "curves_in_HSE06": {"columns": "x | Q in u½Å | the cell's energy in eV above its own minimum, of Ag_Si(-2) | of Ag_Si(-3). Brackets mark a point that the curve leaves out, as one charge's electrons are changing their state there or before it, and a dash one that wasn't obtained.", "points": ["-0.70 | -7.88 | 2.618 | 3.811", "-0.54 | -6.06 | 1.426 | 2.678", "-0.38 | -4.25 | 0.634 | 1.900", "-0.23 | -2.55 | 0.205 | 1.433", "0.00 | 0.00 | 0.000 | 1.063", "0.12 | 1.40 | 0.045 | 0.953", "0.25 | 2.80 | 0.158 | 0.861", "0.38 | 4.20 | 0.307 | 0.758", "0.50 | 5.61 | 0.469 | 0.627", "0.62 | 7.01 | 0.627 | 0.459", "0.75 | 8.41 | 0.780 | 0.268", "0.88 | 9.81 | 0.953 | 0.089", "1.00 | 11.21 | 1.211 | 0.000", "1.17 | 13.10 | (1.966) | 0.333", "1.22 | 13.65 | – | 0.627", "1.30 | 14.55 | – | 1.465", "1.37 | 15.31 | – | 2.684"]}, "host_crystal": {"primitive_cell_Å": ["4.9192 0.0000 0.0000", "-2.4596 4.2602 0.0000", "0.0000 0.0000 5.4160"], "supercell_matrix": [[-2, 1, 0], [-2, -3, 0], [2, 1, 2]], "nearest_image_Å": 13, "means_over_directions_in_r²SCAN": {"optical_permittivity": 2.4, "static_permittivity": 4.5, "mean_longitudinal_optical_phonon_meV": 124}, "masses_of_one_band_and_valley_in_HSE06": {"electron": {"density_of_states": 0.49, "harmonic_mean": 0.49}, "hole": {"density_of_states": 4.2, "harmonic_mean": 3.0}}}, "notes_on_the_results": {"notes_with_values_in_HSE06_unless_they_name_another_method": ["This Ag_Si(-2) lies 0.20 eV above the lowest that was found at that charge, and so is metastable. The level between the two charges' lowest states is at 6.14 eV from the valence band's edge.", "In HSE06, DD-r²SCAN, HISS and r²SCAN the charge correction of Ag_Si(-3) is large or fits poorly, so the level is less sure.", "In HSE06, DD-r²SCAN, HISS and r²SCAN an atom moves by over 0.6 Å, so one straight vibration describes the change only roughly.", "In DD-r²SCAN the level stops moving along the line before it reaches the conduction band. An excited state, which an extended curve may follow, or other motions could still take it there, so this doesn't show that electrons are captured slowly.", "A level that involves a strongly relaxed state can depend on the cell. "]}, "run_times": ["HSE06 relaxation and search for lower electronic states in our DFT code, 4 runs (144 atoms): 20 to 41 s each on one H100.", "HSE06 in our DFT code: both charges' relaxations, the points of both curves, and the searches for lower electronic states (144 atoms): 269 s on one H100.", "HSE06 relaxation of the perfect supercell, and band edges in the primitive cell, in our DFT code (144 atoms): 15 s on one H200.", "HSE06 electron–phonon couplings with the band edges in our DFT code (144 atoms): 111 s on one H100.", "DD-r²SCAN in our DFT code: both charges' relaxations, the points of both curves, and the searches for lower electronic states (144 atoms): 291 s on one H100.", "DD-r²SCAN relaxation of the perfect supercell, and band edges in the primitive cell, in our DFT code (144 atoms): 14 s on one H200.", "HISS in our DFT code: both charges' relaxations, the points of both curves, and the searches for lower electronic states (144 atoms): 227 s on one H100.", "HISS relaxation of the perfect supercell, and band edges in the primitive cell, in our DFT code (144 atoms): 24 s on one H200.", "r²SCAN in our DFT code: both charges' relaxations, the points of both curves, and the searches for lower electronic states (144 atoms): 845 s on 32 vCPUs (Intel Xeon).", "r²SCAN relaxation of the perfect supercell, and band edges in the primitive cell, in our DFT code (144 atoms): 10 s on 32 vCPUs (AMD EPYC)."]}